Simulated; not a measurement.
{"series": "abstraction by a radical, as the reaction changes (crystal: Si; face: (001)-2×1 with rebonded SB steps; cover of the other sites: H; at a surface Si atom that is rebonded to a step)", "what_changes": "the reaction", "about": "These values are gathered from the members' own records, and the series may have further members that aren't given here. A pair of members is compared in the methods that have both. The methods disagree on it if two put it in opposite orders, each by more than any stated margin, and it's otherwise too close to tell if one is within that margin. Signs are counted likewise. A percentage is null where the mean size is within the margin. Agreement between methods doesn't show that they're right.", "quantities": [{"quantity": "the largest rise on the whole way from the reactants to the products, any desorption included, in eV", "methods_and_checks": ["Plane-wave PAW DFT on slabs in the DFT code, with no zero-point terms. A learned potential proposed the structures, r²SCAN+rVV10 converged them, and any other method is a single point on those. This sort of step missed our check against measurements. Against 3 measured activation energies for an H atom to take hydrogen from silicon or diamond, with zero-point terms added and the lowest of our mechanisms for each, r²SCAN+rVV10 was off by 0.15 eV on average (131% of their mean size), and too low in each. Most of that error is diamond's, as silicon has almost no barrier. RPBE has no dispersion term, so can put a state that dispersion binds, as it does a large adsorbed molecule, far too high. The methods' agreement is therefore also counted without it. A value “on a cluster” is a hybrid's on the slab, corrected to the named method on a cluster that is cut from it, and so isn't independent of that hybrid's."], "members": [{"member": "Cl(g) + H* → HCl(g)", "note": "A path with no barrier was found. The rise from the adsorbed complex is unknown."}, {"member": "H(g) + H* → H₂(g)", "note": "No saddle was found.", "r²SCAN+rVV10": 0.0}, {"member": "SiH₃(g) + H* → SiH₄(g)", "note": "Its own record lists a doubt. It counts from the gas bound at another site.", "r²SCAN+rVV10": 0.55, "CCSD(T) on a cluster": 0.56, "HSE06-D3(BJ)": 0.6, "rev-vdW-DF2": 0.51, "RPBE": 0.18, "ωB97M-V on a cluster": 0.6}]}, {"quantity": "the adsorption energy, in eV", "methods_and_checks": ["Plane-wave PAW DFT on slabs in the DFT code, with no zero-point terms. A learned potential proposed the structures, r²SCAN+rVV10 converged them, and any other method is a single point on those. This sort of step missed our check against measurements. Against 3 measured activation energies for an H atom to take hydrogen from silicon or diamond, with zero-point terms added and the lowest of our mechanisms for each, r²SCAN+rVV10 was off by 0.15 eV on average (131% of their mean size), and too low in each. Most of that error is diamond's, as silicon has almost no barrier. RPBE has no dispersion term, so can put a state that dispersion binds, as it does a large adsorbed molecule, far too high. The methods' agreement is therefore also counted without it. A value “on a cluster” is a hybrid's on the slab, corrected to the named method on a cluster that is cut from it, and so isn't independent of that hybrid's."], "members": [{"member": "Cl(g) + H* → HCl(g)", "note": "Its own record lists a doubt. In its adsorbed state the surface is already a radical, so the gas has begun to react.", "r²SCAN+rVV10": -1.89, "HSE06-D3(BJ)": -1.84, "rev-vdW-DF2": -1.94, "RPBE": -1.42}, {"member": "SiH₃(g) + H* → SiH₄(g)", "note": "Its own record lists a doubt.", "r²SCAN+rVV10": -0.66, "CCSD(T) on a cluster": -0.6, "HSE06-D3(BJ)": -0.83, "rev-vdW-DF2": -0.71, "RPBE": -0.07, "ωB97M-V on a cluster": -0.68}], "agreement": {"margin": 0.03, "all methods but RPBE and CCSD(T) on a cluster and ωB97M-V on a cluster": {"on_each_member's_sign": {"agree": 2, "disagree": 0}, "on_each_pair's_order": {"agree": 1, "disagree": 0}}, "all methods": {"on_each_member's_sign": {"agree": 2, "disagree": 0}, "on_each_pair's_order": {"agree": 1, "disagree": 0}}, "HSE06-D3(BJ) against r²SCAN+rVV10": {"on_each_member's_sign": {"agree": 2, "disagree": 0}, "on_each_pair's_order": {"agree": 1, "disagree": 0}, "mean_difference": -0.06, "mean_absolute_difference_as_percent_of_the_mean_size": 8.6, "mean_absolute_difference_in_changes_between_members_as_percent_of_their_mean_size": 17.9}, "rev-vdW-DF2 against r²SCAN+rVV10": {"on_each_member's_sign": {"agree": 2, "disagree": 0}, "on_each_pair's_order": {"agree": 1, "disagree": 0}, "mean_difference": -0.05, "mean_absolute_difference_as_percent_of_the_mean_size": 3.9, "mean_absolute_difference_in_changes_between_members_as_percent_of_their_mean_size": 0.0}, "RPBE against r²SCAN+rVV10": {"on_each_member's_sign": {"agree": 2, "disagree": 0}, "on_each_pair's_order": {"agree": 1, "disagree": 0}, "mean_difference": 0.53, "mean_absolute_difference_as_percent_of_the_mean_size": 41.6, "mean_absolute_difference_in_changes_between_members_as_percent_of_their_mean_size": 9.8}}}, {"quantity": "the reaction energy, in eV", "methods_and_checks": ["Plane-wave PAW DFT on slabs in the DFT code, with no zero-point terms. A learned potential proposed the structures, r²SCAN+rVV10 converged them, and any other method is a single point on those. This sort of step missed our check against measurements. Against 3 measured activation energies for an H atom to take hydrogen from silicon or diamond, with zero-point terms added and the lowest of our mechanisms for each, r²SCAN+rVV10 was off by 0.15 eV on average (131% of their mean size), and too low in each. Most of that error is diamond's, as silicon has almost no barrier. RPBE has no dispersion term, so can put a state that dispersion binds, as it does a large adsorbed molecule, far too high. The methods' agreement is therefore also counted without it. A value “on a cluster” is a hybrid's on the slab, corrected to the named method on a cluster that is cut from it, and so isn't independent of that hybrid's."], "members": [{"member": "Cl(g) + H* → HCl(g)", "note": "Its own record lists a doubt.", "r²SCAN+rVV10": -1.1, "CCSD(T) on a cluster": -0.96, "HSE06-D3(BJ)": -1.1, "rev-vdW-DF2": -1.13, "RPBE": -1.13, "ωB97M-V on a cluster": -0.97}, {"member": "H(g) + H* → H₂(g)", "r²SCAN+rVV10": -1.16, "CCSD(T) on a cluster": -1.1, "HSE06-D3(BJ)": -1.08, "rev-vdW-DF2": -1.28, "RPBE": -1.22, "ωB97M-V on a cluster": -1.05}, {"member": "SiH₃(g) + H* → SiH₄(g)", "note": "Its own record lists a doubt.", "r²SCAN+rVV10": -0.49, "CCSD(T) on a cluster": -0.54, "HSE06-D3(BJ)": -0.54, "rev-vdW-DF2": -0.53, "RPBE": -0.52, "ωB97M-V on a cluster": -0.54}], "agreement": {"margin": 0.03, "all methods but CCSD(T) on a cluster and RPBE and ωB97M-V on a cluster": {"on_each_member's_sign": {"agree": 3, "disagree": 0}, "on_each_pair's_order": {"agree": 2, "disagree": 0, "too_close_to_tell": 1}}, "all methods": {"on_each_member's_sign": {"agree": 3, "disagree": 0}, "on_each_pair's_order": {"agree": 2, "disagree": 0, "too_close_to_tell": 1}}, "HSE06-D3(BJ) against r²SCAN+rVV10": {"on_each_member's_sign": {"agree": 3, "disagree": 0}, "on_each_pair's_order": {"agree": 2, "disagree": 0, "too_close_to_tell": 1}, "mean_difference": 0.01, "mean_absolute_difference_as_percent_of_the_mean_size": 4.7, "mean_absolute_difference_in_changes_between_members_as_percent_of_their_mean_size": 19.4}, "rev-vdW-DF2 against r²SCAN+rVV10": {"on_each_member's_sign": {"agree": 3, "disagree": 0}, "on_each_pair's_order": {"agree": 3, "disagree": 0}, "mean_difference": -0.0633, "mean_absolute_difference_as_percent_of_the_mean_size": 6.9, "mean_absolute_difference_in_changes_between_members_as_percent_of_their_mean_size": 13.4}, "CCSD(T) on a cluster against r²SCAN+rVV10": {"on_each_member's_sign": {"agree": 3, "disagree": 0}, "on_each_pair's_order": {"agree": 3, "disagree": 0}, "mean_difference": 0.05, "mean_absolute_difference_as_percent_of_the_mean_size": 9.1, "mean_absolute_difference_in_changes_between_members_as_percent_of_their_mean_size": 28.4}, "RPBE against r²SCAN+rVV10": {"on_each_member's_sign": {"agree": 3, "disagree": 0}, "on_each_pair's_order": {"agree": 3, "disagree": 0}, "mean_difference": -0.04, "mean_absolute_difference_as_percent_of_the_mean_size": 4.4, "mean_absolute_difference_in_changes_between_members_as_percent_of_their_mean_size": 4.5}, "ωB97M-V on a cluster against r²SCAN+rVV10": {"on_each_member's_sign": {"agree": 3, "disagree": 0}, "on_each_pair's_order": {"agree": 3, "disagree": 0}, "mean_difference": 0.0633, "mean_absolute_difference_as_percent_of_the_mean_size": 10.5, "mean_absolute_difference_in_changes_between_members_as_percent_of_their_mean_size": 26.9}}}]}